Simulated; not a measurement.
{"formula": "Tl2BeSnSe4", "space_group": "I-4", "property": "Bader charges", "method": {"name": "r²SCAN+rVV10, with Bader's analysis of the density", "program": "our DFT code", "known_error": "In our tests on over 100 crystals, our DFT code's and VASP's mean charges of an element differed by 0.01 e in the median, and by about 0.3 e at most, in perchlorates, where our DFT code's match a calculation with all the electrons."}, "notes": ["A Bader charge is not an oxidation state: in a salt it's usually smaller, and in an alloy it also counts how the atoms share the space.", "Our own script averages the atoms' charges, and gives any maximum of the density on a bond between two like atoms of a non-metal or metalloid to those atoms.", "The values leave out spin–orbit coupling.", "The remaining notes are on the crystal's structure and ground state.", "The gap in r²SCAN+rVV10 is typically 20 to 30% too narrow, by our tests.", "With spin–orbit coupling a gap in r²SCAN+rVV10 is usually too narrow, so it needn't be nearer the real one than the gap without."], "structure": {"cell": {"a": 7.267, "c": 8.278}, "sites": [["Tl", "2a", 0, 0, 0], ["Tl", "2c", 0, 0.5, 0.25], ["Be", "2b", 0, 0, 0.5], ["Sn", "2d", 0, 0.5, 0.75], ["Se", "8g", 0.1601, 0.2334, 0.6069]], "relaxed_in": "r²SCAN+rVV10", "starting_structure": "a calculated one from the Alexandria database"}, "values": {"mean_charges_e": {"Tl": 0.59, "Be": 1.63, "Sn": 1.22, "Se": -1.01}, "mean_basin_volumes_Å3": {"Tl": 30.7, "Be": 2.5, "Sn": 20.8, "Se": 33.5}}, "ground_state": {"method": "r²SCAN+rVV10", "program": "our DFT code", "energy_above_hull_meV_per_atom": 59, "magnetic_order": "none"}, "run_times": {"this_property": ["Our DFT code, r²SCAN+rVV10 single point with Bader charges (8 atoms, 192 k-points): 27 s on 4 vCPUs (Intel Xeon)."]}}